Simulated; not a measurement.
{"formula": "La2SiO5", "space_group": "C2/c", "property": "point defect", "of": {"defect": "O vacancy", "site": ["O", "4e", 0, 0.248, 0.25]}, "method": {"name": "DD-RSH-CAM supercell at one k-point, with the atoms held where r²SCAN left them after a search in PBEsol, and corrected for its size", "program": "VASP 6.6.1, with our DFT code for the band gap and the permittivities, and pydefect 0.10.1 for the correction", "known_error": "Seven anion vacancies' levels were 0.2 eV from measured ones on average."}, "notes": ["In our tests on nine oxides of Zn, Cd or main-group metals, DD-RSH-CAM's gap was always wider than the measured one, by 0.7 eV on average. So this gap may be too wide, and levels may lie nearer one edge or both than is given.", "The remaining notes are on the crystal's structure and ground state.", "The gap in r²SCAN is typically 20 to 30% too narrow, by our tests."], "caution": "Some of these results are doubtful; see the notes after them.", "values": {"host_band_gap_eV": 7.29, "stable_charges": [2, 1, 0], "further_charges_may_be_stable": true, "transition_levels": [{"charges": "+2/+1", "above_valence_band_eV": 4.8, "below_conduction_band_eV": 2.5}, {"charges": "+1/0", "above_valence_band_eV": 5.2, "below_conduction_band_eV": 2.09}]}, "structure": {"cell": {"a": 11.433, "b": 11.853, "c": 11.655, "beta": 98.8}, "sites": [["La", "8f", 0.0253, 0.1383, 0.4294], ["La", "8f", 0.1411, 0.3571, 0.9302], ["La", "8f", 0.1915, 0.3327, 0.2575], ["Si", "4e", 0, 0.8725, 0.25], ["Si", "8f", 0.1683, 0.4023, 0.5595], ["O", "4e", 0, 0.248, 0.25], ["O", "8f", 0.0217, 0.0514, 0.637], ["O", "8f", 0.0595, 0.3123, 0.5389], ["O", "8f", 0.1155, 0.2077, 0.7898], ["O", "8f", 0.1293, 0.4818, 0.1197], ["O", "8f", 0.1659, 0.22, 0.0767], ["O", "8f", 0.2047, 0.4439, 0.4344], ["O", "8f", 0.2159, 0.1567, 0.3661]], "relaxed_in": "r²SCAN", "starting_structure": "a calculated one from the Materials Project"}, "ground_state": {"method": "r²SCAN", "program": "our DFT code", "energy_above_hull_meV_per_atom": 76, "magnetic_order": "none"}, "notes_on_the_results": {"notes": ["Charges from +2 to 0 were calculated, in a supercell of 96 atoms whose images lie 11.4 Å apart. There, at one mean-value k-point, away from Γ, VASP relaxed nine defect structures with PBEsol, and then, with r²SCAN, the best at each charge that the defect held. A relaxation stops, often at its first step in the second functional, once it is predicted to gain under 4 meV more in the first or 8 meV in the second, and that gain is counted. One that runs out of steps may have up to 50 meV left. The size correction (after Kumagai and Oba) uses a static permittivity of 11.6 to 15.0 by axis. Of three sites it is on the one that is lowest at a charge of +2, by 0.26 and 1.70 eV in PBEsol. Its other charges were started only there, and on another site its levels may differ. Of the eight sites that O has, only three were calculated.", "VASP then ran DD-RSH-CAM on three of the defect's structures and on the perfect cell, with the atoms held. Those are the states that were stable in r²SCAN or might become so, and the hybrid hasn't tested any other charge. The valence-band top is the perfect cell's highest level, moved by r²SCAN's step from its k-point to the true top, and the gap of 7.3 eV is DD-RSH-CAM's by our DFT code. DD-RSH-CAM's share of exact exchange falls from 100% at short range to 30% at long range, which is the inverse of the crystal's electronic permittivity, and is half way between at 0.4 Å.", "As the Fermi level rises through the gap, the defect's charge goes from +2 to +1, then 0. (+2/+1) lies 4.80 eV above the valence-band top and 2.50 eV below the conduction-band bottom. (+1/0) lies 5.20 eV above the valence-band top and 2.09 eV below the conduction-band bottom. No negative state was found to be stable in the gap.", "Counting from the valence-band top, the study from r²SCAN's energies, in HSE06's gap of 5.6 eV, has (+2/+1) at 3.60 eV; (+1/0) at 3.63 eV. That puts (+2/+1) 1.97 eV and (+1/0) 1.94 eV below HSE06's conduction-band bottom.", "At a charge of +2, its 4 nearest La (at first 2.40 to 2.44 Å away) move about 0.35 Å outwards, and its 2 nearest O (at first 2.84 Å away) move about 0.25 Å inwards. At a charge of +1, with one unpaired electron and 82% of the atoms' spin on four La, its 4 nearest La (at first 2.40 to 2.44 Å away) move about 0.15 Å outwards, and its 2 nearest O (at first 2.84 Å away) move about 0.1 Å inwards. At a charge of 0, one O atom nearby moves 2.7 Å, into the empty site (so that the vacancy is then on that atom's site), and then has 4 La at 2.38 to 2.46 Å.", "At a charge of 0, DD-RSH-CAM leaves a force of 0.9 eV/Å, net of any in the perfect cell, on an atom, so that state might gain up to some tenths of an eV by relaxing.", "At a charge of +2 at least one starting structure didn't settle, or rearranged the whole cell, and is left out. Much of the conduction-band bottom lies on La, whose 4f levels r²SCAN misplaces, so the defect's levels are less sure than usual. No run was made at a negative charge, since the search stops where PBEsol shows no level of the defect's own for more electrons, so such a state isn't ruled out.", "At a charge of 0 the vacancy has moved from the site that is named to a neighbouring one, which may be of another kind. Only the nearest neighbours are listed, so longer bonds may be left out.", "The remaining notes are on the crystal's structure and ground state.", "The crystal lies 76 meV per atom above another structure of this formula, one from the Materials Project in space group P2_1/c."]}, "run_times": {"this_property": ["Our DFT code, r²SCAN DFPT permittivity and Born charges with their ground state (48 atoms, 16 k-points, further k-points of its own for the field's response): 40 s on 16 vCPUs (AMD EPYC).", "Our DFT code, RPA@r²SCAN dielectric matrix at one q-point with its ground state (48 atoms, 1 k-point, 3,255 empty bands, 100 eV screening cutoff): 3.7 min on 16 vCPUs (AMD EPYC).", "Our DFT code, DD-RSH-CAM single point (48 atoms, 8 k-points): 4.8 min on 32 vCPUs (AMD EPYC).", "Our DFT code, r²SCAN single point (48 atoms, 16 k-points): 11 s on 16 vCPUs (AMD EPYC).", "Our DFT code, HSE06 single point (48 atoms, 8 k-points): 3.7 min on 32 vCPUs (AMD EPYC).", "Our DFT code, r²SCAN single point with band energies (48 atoms, 30 k-points, bands at 4 k-points): 18 s on 16 vCPUs (AMD EPYC).", "Our DFT code, r²SCAN DFPT Γ-point phonons, permittivity and Born charges with their ground state (48 atoms, 16 k-points, further k-points of its own for the field's response): 2.8 min on 16 vCPUs (AMD EPYC).", "pydefect, finite-size charge corrections, 11 runs: 2 to 3 s each on 4 vCPUs, summing to 30 s.", "Its runs, timed or not, include those on the perfect crystal, and the semilocal search for the defect's structures."]}}